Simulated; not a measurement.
{"formula": "SrTi(BO3)2", "space_group": "R-3", "property": "band gap", "method": {"name": "HSE06, without phonons or spin–orbit coupling, but for the values that name the coupling", "program": "dft"}, "notes": ["Coordinates of k are in the reciprocal axes of the conventional cell."], "values": {"band_gap_eV": 4.83, "gap_type": "indirect", "valence_top_at": "zone-boundary point k = (0, 0.5, 1)", "conduction_bottom_at": "Γ", "least_direct_gap_eV": 4.95, "least_direct_gap_at": "Γ", "band_gap_with_spin_orbit_eV": 4.83}, "structure": {"cell": {"a": 4.916, "c": 16.144}, "sites": [["Sr", "3a", 0, 0, 0], ["Ti", "3b", 0, 0, 0.5], ["B", "6c", 0, 0, 0.2352], ["O", "18f", 0.026, 0.4291, 0.9045]], "relaxed_in": "r²SCAN", "starting_structure": "a calculated one, made by putting other elements into a structure from the Materials Project or the Crystallography Open Database and relaxing it with the learned potential PET-OMat"}, "ground_state": {"method": "r²SCAN", "program": "dft", "energy_above_hull_meV_per_atom": 8, "band_gap_eV": 3.48, "magnetic_order": "none"}, "notes_on_the_results": {"notes": ["Spin–orbit coupling doesn't change the gap in r²SCAN on this structure, and so is taken not to change HSE06's."], "on_the_method": {"known_error": "In our tests on 35 oxides of early transition metals to which it gave over 4 eV, HSE06's gap was always wider than the measured one, mostly an edge of absorption, by 1.0 eV on average."}}, "run_times": {"this_property": ["HSE06 single point with band energies (10 atoms, 4×4×4 k-mesh, bands at 3 k-points): 9 s on 16 vCPUs (AMD EPYC).", "r²SCAN+SOC single point with band energies (10 atoms, 98 k-points, with a search for the band edges over many further k-points): 10 s on 16 vCPUs (AMD EPYC).", "Together these used 5.1 vCPU-minutes.", "Of these, the runs added for a study of the band edges with spin–orbit coupling (methods run: r²SCAN+SOC) used 2.7 vCPU-minutes.", "A calculation may also rest on runs that weren't added for it."]}}